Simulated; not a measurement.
{"formula": "La2Ag4InAl3", "space_group": "P-4m2", "property": "Bader charges", "method": {"name": "r²SCAN, with Bader's analysis of the density", "program": "our DFT code", "known_error": "In our tests on over 100 crystals, our DFT code's and VASP's mean charges of an element differed by 0.01 e in the median, and by about 0.3 e at most, in perchlorates, where our DFT code's match a calculation with all the electrons."}, "notes": ["Sites are numbered by element in the order of the structure's list, and are given only where an element's atoms differ by 0.05 e or more.", "A Bader charge is not an oxidation state: in a salt it's usually smaller, and in an alloy it also counts how the atoms share the space.", "Our own script averages the atoms' charges, and gives any maximum of the density on a bond between two like atoms of a non-metal or metalloid to those atoms.", "Electrons between the atoms, as in an electride, count as an atom's unless the density has a maximum there."], "structure": {"cell": {"a": 4.473, "c": 11.054}, "sites": [["La", "2g", 0, 0.5, 0.2435], ["Ag", "1a", 0, 0, 0], ["Ag", "1b", 0.5, 0.5, 0], ["Ag", "2g", 0, 0.5, 0.6435], ["In", "1c", 0.5, 0.5, 0.5], ["Al", "1d", 0, 0, 0.5], ["Al", "2g", 0, 0.5, 0.8748]], "relaxed_in": "r²SCAN", "starting_structure": "a calculated one from the Alexandria database"}, "values": {"mean_charges_e": {"La": 1.55, "Ag": -1.37, "In": -0.06, "Al": 0.82}, "charges_of_unlike_sites_e": {"Ag1": -1.3, "Ag2": -1.31, "Ag3": -1.44, "Al1": 0.6, "Al2": 0.92}, "mean_basin_volumes_Å3": {"La": 23.8, "Ag": 26.6, "In": 23.1, "Al": 14.6}}, "ground_state": {"method": "r²SCAN", "program": "our DFT code", "energy_above_hull_meV_per_atom": 51, "magnetic_order": "none"}, "run_times": {"this_property": ["Our DFT code, r²SCAN single point with Bader charges (10 atoms, 384 k-points): 41 s on 4 vCPUs (AMD EPYC)."]}}